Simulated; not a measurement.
{"formula": "TiPtGa", "space_group": "Cm", "property": "orbital make-up of the electronic states", "method": {"name": "r²SCAN, with Löwdin's projections of the states", "program": "our DFT code", "known_error": "In our tests on 61 crystals, our DFT code and VASP agreed within 0.05 eV on a centre and 1 point on a share nine times in ten, but another choice of orbitals often changes a share by 10 to 60% of itself, and typically moves a centre by 0.1 eV, or by 0.3 for an early metal's d and 0.7 for a metal's p."}, "notes": ["Our DFT code projects the states on free atoms' orbitals, made orthogonal by Löwdin's method, and our own script averages over energy, so counts and shares are approximate.", "A shell's centre is the mean energy of the middle 80% of its filled states, over all its element's atoms, and its marks are the means around their 10% and 90% points. Its count includes its share of the bonds, so a formally empty shell has one too.", "Energies are from the valence-band top, and states are counted down to −12 eV, or −17 for Ti 3d, Ga 4s and Ga 4p. A shell may have gaps between its marks, so its centre is a mean and needn't be a level. Weight in a distant band can pull a mark far out, and the centre too.", "The shares of the highest filled and the lowest empty state are means over any states that are degenerate with them. Those within 0.3 eV can differ, since a flatter band nearby can outweigh that state.", "The rest of the states lies in shells that aren't named, such as most elements' outer s, or in no orbital, as between the atoms. Most metals' empty p shells aren't projected on, so their neighbours' counts and shares take in part of that weight.", "These states are calculated without spin–orbit coupling, which would split Pt 5d.", "The remaining notes are on the crystal's structure and ground state.", "In an intermetallic compound, boride, carbide or silicide of a transition metal, the gap in r²SCAN can be too wide as well as too narrow."], "caution": "The crystal's structure or ground state is in some doubt; see the notes after the results.", "structure": {"cell": {"a": 7.459, "b": 4.39, "c": 7.166, "beta": 119.65}, "sites": [["Ti", "2a", 0, 0, 0], ["Ti", "2a", 0.0955, 0, 0.5068], ["Pt", "2a", 0.2926, 0, 0.9114], ["Pt", "2a", 0.3539, 0, 0.3571], ["Ga", "2a", 0.5608, 0, 0.7706], ["Ga", "2a", 0.6536, 0, 0.2804]], "relaxed_in": "r²SCAN", "starting_structure": "a calculated one from the Alexandria database"}, "values": {"filled_shells": {"Ti 3d": {"electrons_per_atom": 2.8, "centre_eV": -2.24, "lower_mark_eV": -5.5, "upper_mark_eV": -0.5}, "Pt 5d": {"electrons_per_atom": 8.8, "centre_eV": -4.39, "lower_mark_eV": -5.7, "upper_mark_eV": -3.0}, "Ga 4s": {"electrons_per_atom": 1.3, "centre_eV": -6.86, "lower_mark_eV": -9.0, "upper_mark_eV": -2.3}, "Ga 4p": {"electrons_per_atom": 2.5, "centre_eV": -3.14, "lower_mark_eV": -6.3, "upper_mark_eV": -0.6}}, "shares_within_0.3_eV_of_the_valence_band_top_percent": {"Ti 3d": 59, "Ga 4p": 25, "Pt 5d": 10, "Ga 4s": 1, "the rest": 5}, "shares_within_0.3_eV_of_the_conduction_band_bottom_percent": {"Ti 3d": 68, "Pt 5d": 15, "Ga 4p": 13, "Ga 4s": 1, "the rest": 3}, "shares_of_the_highest_filled_state_percent": {"Ti 3d": 78, "Ga 4p": 13, "Pt 5d": 5, "the rest": 4}, "shares_of_the_lowest_empty_state_percent": {"Ti 3d": 68, "Pt 5d": 16, "Ga 4p": 11, "Ga 4s": 1, "the rest": 4}}, "ground_state": {"method": "r²SCAN", "program": "our DFT code", "energy_above_hull_meV_per_atom": 22, "magnetic_order": "none"}, "notes_on_the_results": {"notes": ["The remaining notes are on the crystal's structure and ground state.", "The crystal lies 22 meV per atom above another structure of this formula, one built by analogy with a form of HfPtGa, in space group P-62c."]}, "run_times": {"this_property": ["Our DFT code, r²SCAN single point with density of states (6 atoms, 8×8×8 k-mesh, 15×15×15 k-mesh for the density of states): 46 s on 16 vCPUs (Intel Xeon)."]}}